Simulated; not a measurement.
{"property": "capture of carriers at a defect's level", "host": "Hf₀.₅Zr₀.₅O₂ in hafnia's polar orthorhombic form, with Hf and Zr in alternate (001) planes", "formula": "HfZrO4", "space_group": "Pc", "defect": "La on a site of Zr", "symbol": "La_Zr", "level": "(+2/+1)", "series": ["Capture at the levels of La_Zr in Hf₀.₅Zr₀.₅O₂ in hafnia's polar orthorhombic form, with Hf and Zr in alternate (001) planes", "Capture at the (+2/+1) level of La_Zr in Hf₀.₅Zr₀.₅O₂ in hafnia's polar orthorhombic form, with Hf and Zr in alternate (001) planes, alone and with a neighbouring defect", "Capture at the (+2/+1) level of defects on a site of Zr in Hf₀.₅Zr₀.₅O₂ in hafnia's polar orthorhombic form, with Hf and Zr in alternate (001) planes", "Capture at the (+2/+1) level of La on a cation's site, in several hosts"], "method": "Every value is calculated by DFT, and not measured, in our plane-wave PAW DFT code. Each is under its method's name: the screened hybrid HSE06; DD-r²SCAN, which is r²SCAN with a share of 1/ε∞ = 0.205 of unscreened exact exchange; the middle-range hybrid HISS; or plain r²SCAN, whose gap is too narrow. The cell has 144 sites, on r²SCAN's lattice, with one mean-value k-point and smooth cutoffs centred on 510 eV (HSE06 and HISS) and 540 eV (DD-r²SCAN and r²SCAN). Each charge's start came from a search of many sites, shapes and spins in r²SCAN and HSE06, on an earlier build. HSE06 relaxed those starts. To find two states that a downhill path joins, one charge's structure is then given the other charge and relaxed. Each method relaxed both states at those spins, and followed each along the line through the minima, with closed shells kept unpolarised. Lower electronic states were searched for at both minima's structures, and not at the other points. The points take a looser SCF tolerance than the default, which moved a test's energy by under 0.2 meV. Where the carrier leaves its orbital on the defect, the difference of the two curves is extended as a straight line. Levels have Kumagai and Oba's correction (Phys. Rev. B 89, 195205), and count from that method's own band edges. The ions beyond the cell are added, as a second vibration that a point charge displaces, to the relaxation energies, Huang–Rhys factors, light, barriers and cross-sections. Cross-sections follow Alkauskas, Yan and Van de Walle (Phys. Rev. B 90, 075202), on each method's anharmonic curves. All take HSE06's electron–phonon coupling with the bands within 26 meV of the edge, uncorrected for the cell's charge, and a point charge's Sommerfeld factor at HSE06's harmonic mean mass. That analysis is by our own code. There is no spin–orbit coupling, dispersion term, vibrational entropy or narrowing of the gap by vibrations.", "lab_check": {"result": "This kind missed most of the marks that were set before it was compared with measurements. Only its levels passed. The figures are HSE06's, mostly for Si, Ge and GaN, and no gate oxide or silicon nitride was checked.", "levels": "Passed in HSE06 and DD-r²SCAN, and missed in the other two. 55 of 57 were found, and missed by 0.13 eV on average (10% of the gap), and by up to 0.67. DD-r²SCAN's missed by 0.13, HISS's by 0.18 and r²SCAN's by 0.28. Differences within a host missed by 0.14 eV, which is 90% of their mean size, though those over 0.2 eV had the right sign in 93% of pairs. The only three in oxides (Ga₂O₃ and ZnO) were all about 0.4 eV too shallow (34 to 71% of their depth). HSE06's gaps of GaN and AlN are 8% too narrow, and the other hybrids' 5 to 16% too wide. Oxides' gaps may be further off.", "relaxation_energies": "Missed. 20 were too large by 0.17 eV on average (53% of the measured mean), as an offset and not a factor, and the other hybrids' were larger still. In GaN about 0.07 eV of that comes from how the measured ones are defined. Changes within a host were good to 28%, and those over 0.1 eV had the right sign in 96% of pairs. Ten phonon energies were 37% too low, largely as they leave out the ions beyond the cell.", "light": "Missed. All 16 energies were too low, by 0.45 eV on average (17%; DD-r²SCAN's missed by 12% and HISS's by 11%) and by up to 1.3 in ZnO, though changes over 0.2 eV within a host all had the right sign. Ten widths in GaN were within 11% on average, but their order was unreliable.", "cross_sections": "Missed badly. 30 of 44 got a value. The 16 that release under three times their relaxation energy were off by a median factor of 10, and by up to 10⁵. The other 14 were off by a median factor of about 6,000, and by up to 10¹⁰ or more, nearly all too low, as were all 7 at attractive centres.", "barriers": "Missed. The cross-sections' own had a value for only 11, which missed by 0.02 eV on average, or as much as their size. Of the 16 classical barriers on the curves, 8 were under 0.1 eV, and the rest were 0.12 to 2.3 eV. So a high barrier or a small cross-section here doesn't show that the real capture is slow."}, "known_error": "A random sample, of 69 levels of 25 defects, was repeated in HSE06 in a cell about twice as large, at one k-point. In gaps over 2 eV the levels moved by 0.3% of the gap on average, the relaxation energies by 1.5% of their mean and the barriers by 5% of theirs. In narrower gaps those were 1.3%, 7% and 27%, the last mostly in a few cases. Cross-sections typically moved under twofold, but at worst by over 10⁵ (in Ge). By the later, fuller set of those repeats, about one in nine distances between the minima, and one in seven Huang–Rhys factors, moved by 10% or more. Searching 26 crossings in all coordinates changed their barriers by about 20% of their mean, and lowered 5 by over 0.1 eV. In a small cell, VASP's HSE06 repeated 172 sums of the two relaxation energies to 0.3% of their mean in the wider gaps, and to 0.5% in the narrower. In one more it ended in another electronic state, and was 55% higher. A barrier that rests on an extended curve is rough. Searching 61 defects again, with three times the random moves, found a lower state at 7 of their 183 stable charges (4%).", "definitions": "Q is the mass-weighted distance along the straight line from the higher charge's minimum (x = 0) to the lower's (x = 1). A charge's relaxation energy is its energy at the other's structure above its own minimum. Its phonon energy is from the cell's curvature along Q about that minimum, and its Huang–Rhys factor counts the phonons in its relaxation. A barrier on the curves is the least classical energy at which the two states meet, with the carrier at its band's edge. Tunnelling or a crossing off the line can make a real activation energy far lower, and a repulsive centre's field adds to it. Marcus's is (released − λ)²/4λ, for the mean relaxation energy λ, where the two are within twofold. A capture is inverted if it releases more than the final charge's relaxation energy. Light's energies are vertical ones, between the level and that band's edge. They're given where they lie in the gap and both charges keep the carrier on the defect, and don't show that it glows. A width is at half height, for a Gaussian. It takes one vibration along the line for all those in the cell, and so is narrower than they would give wherever soft and stiff ones both take part. A cross-section is for direct capture by many phonons alone, into one final structure, and is the coefficient over √(3kT/m), with the density-of-states mass. It leaves out capture through excited or hydrogen-like states, other vibrations, Auger capture and light, so a real one can be far larger. The carrier is taken to be in its band, though many oxides trap holes by themselves. A host's atom between the sites, with an empty site beside it, has sometimes just swung aside by about 1 Å, with its bonds whole. A small v is a vacancy.", "notes_with_values_in_HSE06_unless_they_name_another_method": ["In this host HSE06 traps a hole with no defect, about 0.35 eV from its band's edge. So a defect binds one only by as much as its level is deeper than that.", "Some of these results are doubtful; see the notes after them."], "band_gap_eV": {"HSE06": 5.62, "DD-r²SCAN": 6.33, "HISS": 6.49, "r²SCAN": 4.47}, "level_above_valence_band_eV": {"HSE06": 0.47, "DD-r²SCAN": 0.86, "HISS": 0.95, "r²SCAN": -0.13}, "distance_between_the_minima_u½Å": {"HSE06": 3.15, "DD-r²SCAN": 3.46, "HISS": 3.59, "r²SCAN": 2.72}, "longest_move_of_an_atom_Å": {"HSE06": 0.26, "DD-r²SCAN": 0.17, "HISS": 0.18, "r²SCAN": 0.23}, "part_of_each_relaxation_energy_from_ions_beyond_the_cell_eV": 0.29, "states": [{"charge": 2, "net_spin_μB": 3, "structure_in_HSE06": "One La lies on a 7-fold site of Zr, with 8 O at 2.29 to 2.91 Å.", "relaxation_is_a_rough_one_from_an_extended_curve_in": "HSE06, DD-r²SCAN and r²SCAN", "relaxation_energy_eV": {"HSE06": 1.07, "DD-r²SCAN": 1.19, "HISS": 1.34, "r²SCAN": 0.63}, "phonon_energy_meV": {"HSE06": 28, "DD-r²SCAN": 26, "HISS": 27, "r²SCAN": 23}, "Huang_Rhys_factor": {"HSE06": 31.0, "DD-r²SCAN": 38.0, "HISS": 43.0, "r²SCAN": 18.0}}, {"charge": 1, "net_spin_μB": 2, "structure_in_HSE06": "One La lies on a 7-fold site of Zr, with 8 O at 2.29 to 2.99 Å.", "relaxation_energy_eV": {"HSE06": 1.39, "DD-r²SCAN": 1.41, "HISS": 1.5, "r²SCAN": 0.85}, "phonon_energy_meV": {"HSE06": 31, "DD-r²SCAN": 29, "HISS": 29, "r²SCAN": 30}, "Huang_Rhys_factor": {"HSE06": 39.0, "DD-r²SCAN": 42.0, "HISS": 45.0, "r²SCAN": 22.0}}], "electron_capture": {"reaction": "La_Zr(+2) + e⁻ → La_Zr(+1)", "centre": "attractive", "energy_released_eV": {"HSE06": 5.15, "DD-r²SCAN": 5.47, "HISS": 5.54, "r²SCAN": 4.6}, "barrier_rests_on_an_extended_curve_in": "HSE06, DD-r²SCAN, HISS and r²SCAN", "barrier_on_the_curves_eV": {"HSE06": "over 2.5", "DD-r²SCAN": "over 2.5", "HISS": "over 2.5", "r²SCAN": "over 2.5"}, "Marcus's_barrier_eV": {"HSE06": "over 2.5", "DD-r²SCAN": "over 2.5", "HISS": "over 2.5", "r²SCAN": "over 2.5"}, "emitted_light_eV": {"HSE06": 3.76, "DD-r²SCAN": 4.06, "HISS": 4.05, "r²SCAN": 3.75}, "its_width_at_0_K_eV": {"DD-r²SCAN": 0.55, "HISS": 0.56, "r²SCAN": 0.39}, "no_cross_section": "No usable electron–phonon coupling was obtained."}, "hole_capture": {"reaction": "La_Zr(+1) + h⁺ → La_Zr(+2)", "centre": "repulsive", "energy_released_eV": {"HSE06": 0.47, "DD-r²SCAN": 0.86, "HISS": 0.95, "r²SCAN": -0.13}, "barrier_rests_on_an_extended_curve_in": "DD-r²SCAN, HISS and r²SCAN", "barrier_on_the_curves_eV": {"DD-r²SCAN": 0.03, "HISS": 0.04}, "Marcus's_barrier_eV": {"HSE06": 0.12, "DD-r²SCAN": 0.04, "HISS": 0.04, "r²SCAN": 0.26}, "absorbed_light_that_frees_the_carrier_eV": {"HSE06": 1.86, "DD-r²SCAN": 2.27, "HISS": 2.45, "r²SCAN": 0.72}, "no_cross_section": "No usable electron–phonon coupling was obtained."}, "agreement_between_methods": {"the_level_lies": {"in the gap's lower half": "HSE06, DD-r²SCAN and HISS", "outside the gap": "r²SCAN"}, "the_lower_barrier_on_the_curves_is": {"the hole's": "HSE06, DD-r²SCAN, HISS and r²SCAN"}, "the_electron's_capture_is": {"inverted": "HSE06, DD-r²SCAN, HISS and r²SCAN"}, "the_hole's_capture_is": {"not inverted": "HSE06, DD-r²SCAN, HISS and r²SCAN"}, "range_of_λ_among_the_hybrids_as_percent_of_its_mean": 14}, "atoms_in_HSE06": {"orbital_that_takes_the_carrier": "By Löwdin's projections at x = 0.5 and one k-point, which can make like atoms differ, it has 45% on O9 (mostly p), 30% on O6 (mostly p) and 6% on O12 (mostly p), and 11% on the half of the atoms that is furthest from the defect.", "bonds_and_near_distances_that_change_most_Å_from_+2_to_+1": ["O6–O9 2.28 → 2.65", "Hf3–O9 2.317 → 2.113", "O6–O7 3.05 → 3.19", "Hf1–O10 2.169 → 2.265", "O8–La1 2.914 → 2.995", "Hf2–O6 2.080 → 2.000", "O6–La1 2.432 → 2.353", "Zr1–O9 2.254 → 2.177"], "columns": "atom | place at x = 0, in Å from the defect's middle | move to x = 1, in Å | moments at x = 0 and 1, in μB | Bader charges likewise", "nearest_atoms": ["La1 | 0.00 0.00 0.00 | 0.00 0.00 0.01 | 0.07 0.07 | 2.22 2.21", "O1 | 1.41 1.21 1.34 | 0.01 0.00 0.00 | 0.01 0.01 | -1.37 -1.37", "O2 | 0.80 -2.03 -0.77 | 0.01 0.00 0.01 | 0.50 0.50 | -1.04 -1.03", "O3 | -1.24 1.53 -1.34 | 0.00 0.00 0.00 | 0.01 0.00 | -1.39 -1.39", "O4 | -1.32 1.50 1.34 | -0.03 -0.01 0.00 | 0.02 0.02 | -1.37 -1.37", "O5 | 1.61 1.20 -1.35 | 0.01 0.00 0.00 | 0.00 0.00 | -1.38 -1.38", "O6 | -0.92 -1.11 1.96 | 0.21 0.13 0.08 | 0.37 0.00 | -1.15 -1.37", "O7 | -2.14 -1.00 -0.84 | -0.02 0.02 0.04 | 0.31 0.31 | -1.16 -1.18", "O8 | 1.84 -1.46 1.72 | 0.10 -0.03 0.02 | 0.02 0.00 | -1.39 -1.39", "Hf1 | -2.38 0.24 2.63 | 0.00 -0.14 -0.04 | -0.01 0.00 | 2.77 2.78", "Hf2 | 0.29 -2.68 2.58 | 0.00 0.06 0.00 | 0.01 0.00 | 2.78 2.77", "Zr1 | -2.66 -2.75 -0.02 | -0.04 0.04 0.07 | -0.01 -0.01 | 2.73 2.72", "O9 | -3.15 -1.53 1.80 | -0.13 -0.07 0.02 | 0.52 0.00 | -1.04 -1.38", "O10 | -1.09 1.49 3.83 | -0.01 -0.01 0.00 | 0.00 0.00 | -1.38 -1.38", "O11 | -4.38 -1.55 -0.72 | -0.04 0.01 -0.02 | 0.59 0.58 | -0.99 -0.99", "O12 | -5.80 -0.92 1.80 | -0.09 0.02 0.00 | 0.04 0.01 | -1.36 -1.38", "Hf3 | -5.03 -2.63 2.58 | 0.03 0.06 -0.04 | 0.01 0.00 | 2.78 2.78"]}, "curves_in_HSE06": {"columns": "x | Q in u½Å | the cell's energy in eV above its own minimum, of La_Zr(+2) | of La_Zr(+1). Brackets mark a point that the curve leaves out, as one charge's electrons are changing their state there or before it, and a dash one that wasn't obtained.", "points": ["-1.48 | -4.67 | 2.627 | –", "-1.13 | -3.56 | 1.426 | –", "-0.77 | -2.43 | 0.623 | (1.916)", "-0.40 | -1.27 | 0.160 | (1.400)", "0.00 | 0.00 | 0.000 | (1.108)", "0.25 | 0.79 | 0.056 | 0.665", "0.50 | 1.58 | 0.212 | 0.294", "0.75 | 2.37 | 0.447 | 0.073", "1.00 | 3.15 | (0.670) | 0.000", "1.35 | 4.25 | (0.784) | 0.140", "1.71 | 5.41 | (1.217) | 0.605", "2.08 | 6.57 | (1.992) | 1.411", "2.45 | 7.74 | (3.167) | 2.619"]}, "host_crystal": {"primitive_cell_Å": ["0.0000 5.0511 0.0000", "-0.0077 0.0000 5.0781", "5.2654 0.0000 -0.0080"], "supercell_matrix": [[-2, 1, -1], [1, -2, -1], [-1, -2, 1]], "nearest_image_Å": 12.5, "means_over_directions_in_r²SCAN": {"optical_permittivity": 4.88, "static_permittivity": 23.6, "mean_longitudinal_optical_phonon_meV": 83}, "masses_of_one_band_and_valley_in_HSE06": {"electron": {"density_of_states": 1.8, "harmonic_mean": 1.8}, "hole": {"density_of_states": 2.5, "harmonic_mean": 1.7}}}, "notes_on_the_results": {"notes_with_values_in_HSE06_unless_they_name_another_method": ["The search for starts, in HSE06 or r²SCAN, met a state well under its own lowest La_Zr(+2), at this charge or another, in which the host had rearranged further or another defect had formed. That state wasn't taken as a start.", "In the search for starts La_Zr(+2) had another spin within 0.1 eV, so its spin is undecided.", "The search for starts, in HSE06 or r²SCAN, met a state well under its own lowest La_Zr(+1), at this charge or another, in which the host had rearranged further or another defect had formed. That state wasn't taken as a start.", "In HSE06 and HISS the carrier changes its orbital on the defect between the minima. The curves keep to one orbital, so barriers beyond that change are less sure.", "In r²SCAN the level lies outside the gap, so one of the two charges would give up its carrier to a band.", "With no defect, this host traps two holes in HSE06 as an O–O bond, and this level is little deeper than that, if at all. "]}, "run_times": ["HSE06 relaxation and search for lower electronic states in our DFT code, 3 runs (144 atoms): 39 to 45 s each on one H100.", "HSE06 in our DFT code: both charges' relaxations, the points of both curves, and the searches for lower electronic states (144 atoms): 314 s on one H100.", "HSE06 relaxation of the perfect supercell, and band edges in the primitive cell, in our DFT code (144 atoms): 24 s on one H200.", "HSE06 electron–phonon couplings with the band edges in our DFT code (144 atoms): 107 s on one H100.", "DD-r²SCAN in our DFT code: both charges' relaxations, the points of both curves, and the searches for lower electronic states (144 atoms): 409 s on one H100.", "DD-r²SCAN relaxation of the perfect supercell, and band edges in the primitive cell, in our DFT code (144 atoms): 24 s on one H200.", "HISS in our DFT code: both charges' relaxations, the points of both curves, and the searches for lower electronic states (144 atoms): 365 s on one H100.", "HISS relaxation of the perfect supercell, and band edges in the primitive cell, in our DFT code (144 atoms): 34 s on one H200.", "r²SCAN in our DFT code: both charges' relaxations, the points of both curves, and the searches for lower electronic states (144 atoms): 1,535 s on 32 vCPUs (AMD EPYC 9755).", "r²SCAN relaxation of the perfect supercell, and band edges in the primitive cell, in our DFT code (144 atoms): 17 s on 32 vCPUs (AMD EPYC)."]}